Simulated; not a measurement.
{"material": "amorphous In₃₈Al₂₃Si₂₀Sn₁₉ oxide", "nominal_atomic_percent": {"Al": 8.53, "In": 14.1, "O": 62.89, "Si": 7.42, "Sn": 7.05}, "how_its_cells_were_made": "The learned potential PET-MAD-S 1.6 cooled 6 melts of about 99 atoms (starting temperature 3000 to 4000 K) at 65 to 87 K/ps, with its pressure corrected to DFT's, to 45% of their starting temperature, and then to 300 K in a few ps. VASP, in r²SCAN+rVV10 without spin, then relaxed each glass's atoms and volume at 0 K. Springs kept the hot anions from pairing. So fast a quench leaves more disorder than a real glass has, and the composition may really crystallise or unmix.", "cell": "Number 6 of 6. One cell's values scatter about the glass's.", "atoms_in_the_cell": {"Al": 8, "In": 14, "O": 61, "Si": 7, "Sn": 7}, "structure": {"method": "A learned potential's quench, last relaxed in r²SCAN+rVV10 by our DFT code.", "cubic_cell_side_angstrom": 10.542, "positions_angstrom": {"Al": [[0.58, 1.09, 4.13], [5.91, 1.15, 7.55], [8.19, 5.56, 2.92], [0.51, 6.44, 2.84], [7.45, 7.11, 7.1], [9.28, 4.51, 5.62], [2.75, 4.68, 7.22], [5.41, 9.36, 9.0]], "In": [[9.18, 9.78, 7.08], [9.29, 8.58, 4.29], [6.0, 9.01, 4.9], [8.59, 3.87, 8.58], [8.07, 2.64, 2.69], [9.75, 8.49, 10.3], [2.24, 7.75, 5.34], [6.99, 9.83, 1.76], [2.87, 3.05, 10.16], [0.63, 5.66, 10.48], [3.89, 6.64, 9.89], [9.83, 1.36, 10.46], [5.01, 2.65, 4.61], [5.59, 5.06, 1.57]], "O": [[6.04, 2.93, 8.2], [3.81, 7.01, 4.01], [8.05, 2.64, 10.15], [8.35, 3.3, 6.49], [9.99, 2.12, 2.08], [2.22, 3.27, 8.12], [7.58, 0.85, 6.91], [2.49, 3.1, 1.96], [4.07, 6.57, 1.51], [1.85, 6.18, 6.9], [9.98, 2.27, 8.48], [3.92, 9.47, 4.84], [8.96, 6.08, 6.33], [0.92, 10.0, 0.17], [2.48, 8.93, 7.03], [5.26, 9.95, 7.28], [3.6, 1.27, 0.57], [0.92, 2.94, 3.78], [0.07, 8.32, 5.99], [9.35, 6.82, 3.19], [0.35, 3.87, 6.07], [8.79, 4.29, 3.99], [6.73, 1.37, 1.66], [6.12, 8.84, 0.12], [1.17, 5.55, 4.23], [5.87, 0.58, 9.27], [0.94, 7.68, 9.14], [6.65, 6.28, 3.28], [2.68, 0.72, 8.28], [4.34, 5.13, 7.93], [2.9, 4.02, 5.53], [9.64, 1.21, 5.34], [5.52, 8.59, 2.8], [7.07, 5.35, 7.96], [9.0, 7.97, 8.25], [0.52, 7.39, 1.21], [6.51, 7.91, 8.53], [7.84, 8.61, 6.02], [7.65, 9.74, 3.69], [1.89, 0.74, 2.72], [0.21, 10.44, 8.17], [7.6, 4.42, 1.68], [5.94, 7.07, 5.98], [8.23, 7.17, 0.28], [5.73, 4.27, 5.93], [2.52, 5.17, 9.99], [3.78, 8.65, 9.4], [10.42, 10.12, 3.39], [4.66, 1.64, 6.34], [3.17, 8.94, 1.84], [7.16, 2.01, 4.52], [4.91, 3.61, 0.17], [1.27, 7.93, 3.53], [5.89, 6.15, 10.29], [1.69, 1.05, 5.66], [4.86, 4.3, 3.39], [8.72, 10.18, 0.39], [10.05, 5.35, 8.81], [0.79, 2.91, 0.23], [0.36, 4.82, 1.87], [4.36, 1.42, 3.18]], "Si": [[6.83, 7.45, 10.1], [4.12, 7.85, 2.54], [0.78, 3.19, 1.94], [5.77, 4.43, 7.56], [3.19, 1.57, 2.12], [1.42, 4.11, 4.85], [8.2, 1.84, 5.76]], "Sn": [[5.31, 5.79, 4.63], [1.3, 9.38, 2.1], [1.02, 1.79, 7.45], [10.53, 6.85, 7.46], [3.44, 0.03, 6.39], [1.94, 9.46, 8.94], [6.15, 2.13, 10.46]]}}, "density": {"method": "The volume that VASP's r²SCAN+rVV10 gave after the learned potential's quench.", "known_error": "It was 4% from the measured density (root mean square) in 45 oxide glasses and dense films.", "g_per_cm3": 5.42}, "thermal_conductivity": {"method": "Calculated by the harmonic theory of Allen and Feldman, in r²SCAN+rVV10 without spin, by our plane-wave PAW DFT code. That relaxed the cell's atoms again at its volume, to 0.003 eV/Å, and found its force constants by perturbation theory, at 500 eV and Γ. They were interpolated to 4×4×4 wavevectors, with the long-ranged forces of the Born charges. A mode's diffusivity sums its couplings to the others by the heat flux, and we gave that sum's delta function a Gaussian's standard deviation of 1.3 meV, which is four spacings of the lower half of the modes. The modes have Bose–Einstein statistics, and the structure is frozen at every temperature. Anharmonicity, the long free paths of sound waves, any electrons' heat and a film's interfaces are left out.", "known_error": "It usually reads low, and it failed its check on films. For about 55 bulk oxide glasses at room temperature, it gave a median 0.8 of the measured value, and 0.65 to 1.1 for eight in ten. About a quarter of those were measured as diffusivities, which we multiplied by our own heat capacities. For 19 oxide and nitride films the median was 0.8 too, but that range was 0.5 to 1.6, and it predicted the changes between one laboratory's films no better than assuming none. In–Zn and In–Ga–Zn oxides read 0.45 to 0.75, and no oxide of Hf or Zr could be checked. Other temperatures are nearly unchecked, and the cold values can be much lower still, as Si₃N₄'s was at 100 K.", "at_300_k_w_per_m_k": 0.752, "along_x_y_and_z_at_300_k_w_per_m_k": [0.754, 0.744, 0.758], "by_temperature_w_per_m_k": {"100 K": 0.388, "150 K": 0.528, "200 K": 0.629, "250 K": 0.701, "300 K": 0.752, "400 K": 0.817, "500 K": 0.854, "600 K": 0.877}}, "dielectric_response": {"method": "Perturbation theory in r²SCAN+rVV10 by our DFT code, on a shifted 2×2×2 mesh, with the ions' part from the harmonic modes at Γ. One soft mode can dominate that part in a cell.", "known_error": "These weren't themselves checked against measurements. In 356 oxide cells both constants were a median 2% above those of a method in VASP, whose static constant erred by about 25% against measured oxides. That one was 1.6 to 1.8 times too high for five of nine films with much La or Zr, and only 0.4 to 0.6 of the four highest measured constants, those of Nb₂O₅, SrTa₂O₆, LaLuO₃ and a bismuth borate.", "electronic_dielectric_constant": 3.65, "static_dielectric_constant": 13.5, "mean_born_charges_e": {"Al": 2.95, "In": 3.27, "O": -1.96, "Si": 3.32, "Sn": 3.89}}, "run_times": ["r²SCAN+rVV10 relaxation, perturbation theory with a field and Allen–Feldman sums in our DFT code (97 atoms): 473 s on 16 vCPUs (AMD EPYC)."]}